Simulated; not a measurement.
{"formula": "Ag3Au4Al", "space_group": "P4/mmm", "property": "orbital make-up of the electronic states", "method": {"name": "r²SCAN, with Löwdin's projections of the states", "program": "our DFT code", "known_error": "In our tests on 61 crystals, our DFT code and VASP agreed within 0.05 eV on a centre and 1 point on a share nine times in ten, but another choice of orbitals often changes a share by 10 to 60% of itself, and typically moves a centre by 0.1 eV, or by 0.3 for an early metal's d and 0.7 for a metal's p."}, "notes": ["Our DFT code projects the states on free atoms' orbitals, made orthogonal by Löwdin's method, and our own script averages over energy, so counts and shares are approximate.", "A shell's centre is the mean energy of the middle 80% of its filled states, over all its element's atoms, and its marks are the means around their 10% and 90% points. Its count includes its share of the bonds, so a formally empty shell has one too.", "Energies are from the Fermi level, and states are counted down to −12 eV, or −17 for Al 3p. A shell may have gaps between its marks, so its centre is a mean and needn't be a level. Weight in a distant band can pull a mark far out, and the centre too.", "Densities of states are of both spins, and are converged to about 5%, except beside narrow peaks and in dips. Those at the Fermi level are averaged over about 0.1 eV, so beside a steep edge they take in its tail.", "These states are calculated without spin–orbit coupling, which would split Au 5d."], "caution": "Some of these results are doubtful; see the notes after them.", "structure": {"cell": {"a": 2.971, "c": 15.455}, "sites": [["Ag", "1a", 0, 0, 0], ["Ag", "2g", 0, 0, 0.2575], ["Au", "2h", 0.5, 0.5, 0.1288], ["Au", "2h", 0.5, 0.5, 0.392], ["Al", "1b", 0, 0, 0.5]], "relaxed_in": "r²SCAN", "starting_structure": "a calculated one from the Alexandria database"}, "values": {"filled_shells": {"Ag 4d": {"electrons_per_atom": 9.9, "centre_eV": -4.6, "lower_mark_eV": -6.2, "upper_mark_eV": -3.0}, "Au 5d": {"electrons_per_atom": 9.7, "centre_eV": -4.84, "lower_mark_eV": -6.7, "upper_mark_eV": -2.8}, "Al 3p": {"electrons_per_atom": 2.5, "centre_eV": -5.17, "lower_mark_eV": -9.1, "upper_mark_eV": -0.9}}, "states_at_the_fermi_level_per_eV_per_atom": 0.25, "mean_states_per_eV_per_atom_in_ranges_from_the_fermi_level": {"−1.5 to 0 eV": 0.26, "−0.3 to 0 eV": 0.26, "0 to 0.3 eV": 0.26, "0 to 1.5 eV": 0.26}, "shares_at_the_fermi_level_percent": {"Au 5d": 15, "Al 3p": 13, "Ag 4d": 6, "the rest": 66}, "states_at_the_fermi_level_per_eV_per_atom_of_its_element": {"Ag 4d": 0.041, "Au 5d": 0.077, "Al 3p": 0.25}}, "ground_state": {"method": "r²SCAN", "program": "our DFT code", "energy_above_hull_meV_per_atom": 16, "magnetic_order": "none"}, "notes_on_the_results": {"notes": ["Within 1.5 eV of the Fermi level the density of states, per eV and atom and averaged over about 0.1 eV, is highest (0.29) at +1.35 eV. Within 1.5 eV of the Fermi level it is lowest (0.23) at −0.90 eV.", "The rest of the states lies in shells that aren't named, such as most elements' outer s, or in no orbital, as between the atoms. At the Fermi level it is so large that the named shells are a poor description. Most metals' empty p shells aren't projected on, so their neighbours' counts and shares take in part of that weight."]}, "run_times": {"this_property": ["Our DFT code, r²SCAN single point with density of states (8 atoms, 432 k-points, 2,420-point k-mesh for the density of states): 17 s on 16 vCPUs (AMD EPYC)."]}}